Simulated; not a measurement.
{"formula": "Ta3MnFe8", "space_group": "R3m", "property": "magnetic moments under pressure", "method": {"name": "r²SCAN, from cells of slightly less and more volume with the shape and atoms relaxed, at 0 K", "program": "dft", "known_error": "In our tests of r²SCAN on three strongly magnetic metals, the net moment's fall with pressure was within 12% of the measured one in two of them, but three times too small in YFe₂, and in 29 crystals whose d ln m/d ln V was 1 or more, another meta-GGA found no magnetic order in half, and typically differed by a factor of two in the rest."}, "notes": ["The values leave out spin–orbit coupling.", "The remaining notes are on the crystal's structure and ground state.", "r²SCAN can give a metal moments that are too large, or that the real one lacks, and can choose the wrong order."], "values": {"log_moment_slope_with_log_volume": 1.1, "hydrostatic_bulk_modulus_GPa": 188}, "structure": {"cell": {"a": 4.819, "c": 23.648}, "sites": [["Ta", "3a", 0, 0, 0], ["Ta", "3a", 0, 0, 0.1269], ["Ta", "3a", 0, 0, 0.5065], ["Mn", "3a", 0, 0, 0.6282], ["Fe", "3a", 0, 0, 0.3152], ["Fe", "3a", 0, 0, 0.8151], ["Fe", "9b", 0.1667, 0.8333, 0.3985], ["Fe", "9b", 0.1671, 0.8329, 0.8987]], "relaxed_in": "r²SCAN", "starting_structure": "a calculated one from the Alexandria database"}, "ground_state": {"method": "r²SCAN", "program": "dft", "energy_above_hull_meV_per_atom": 0, "magnetic_order": "ferrimagnetic"}, "notes_on_the_results": {"notes": ["With 2% less and more volume (steps of 0.02 in ln V), and the shape and atoms relaxed, in the same magnetic order, the pressure changes by +3.93 and −3.59 GPa, which is a bulk modulus of 188 GPa. Each 1% of volume changes a by 0.33% and c by 0.33%.", "The integral of the spin density's size, which is 2.22 μB per atom, changes by −2.21% when squeezed and by +2.17% when stretched, so d ln m/d ln V is 1.10. The net moment changes by −0.236 and +0.223 μB per formula unit."]}, "run_times": {"this_property": ["r²SCAN relaxation in a fixed cell, 5 runs (12 atoms, 500 k-points, spin-polarised): from 40 s (2 steps) to 66 s (3 steps) on 16 vCPUs (Intel Xeon), summing to 4.3 min."]}}